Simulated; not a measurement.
{"formula": "EuZn2P2", "space_group": "P-3m1", "property": "formation and cohesive energy", "units": {"formation energy": "eV per atom", "cohesive energy": "eV per atom"}, "notes": ["These energies are for 0 K, without zero-point motion, and without spin–orbit coupling unless their method names it.", "The starting structure is a calculated one from the Materials Project, with 5 atoms in the primitive cell.", "Each ground state has the lowest of a few collinear magnetic orders, which needn't be the real crystal's.", "A method without structure_from relaxed the crystal itself. Its time sums all of its runs on this crystal, with any search of magnetic orders. A method with structure_from starts from that ground state, whose runs its time leaves out, and so does one with relaxed_again_from, which then relaxes the crystal by its own method. Runs on elements and free atoms, which many crystals share, are mostly left out too. Machines differ, so like runs' times can differ severalfold. K-points are counted before symmetry."], "calculated": {"the local density approximation": [{"method": "LDA", "program": "our DFT code", "notes": ["Its PAW files were made for PBE, and in tests two programs' LDA formation energies typically differed by 0.01 eV per atom, and by 0.02 in oxides."], "values": {"formation energy": -0.782}, "magnetic_order": "ferromagnetic", "vCPU_hours": 0.46, "longest_run": "Our DFT code, LDA single point with band energies (5 atoms, 1,176 k-points, bands at 1,006 k-points, spin-polarised): 28 s on 16 vCPUs (AMD EPYC)", "notes_on_the_results": {"notes": ["Its formation energy is from bcc Eu (space group Im-3m, antiferromagnetic in LDA), hcp Zn (space group P6_3/mmc) and black P (space group Cmce; measured enthalpies usually start from red P or else from white P, which lies higher)."]}}], "GGAs": [{"method": "AM05", "program": "VASP 6.6.1", "values": {"formation energy": -0.743}, "magnetic_order": "ferromagnetic", "notes_on_the_results": {"notes": ["Its formation energy is from hcp Eu (space group P6_3/mmc, ferromagnetic in AM05; AM05 puts this form 16 meV per atom lower than bcc Eu), hcp Zn (space group P6_3/mmc) and black P (space group Cmce; measured enthalpies usually start from red P or else from white P, which lies higher)."]}}, {"method": "BLYP", "program": "our DFT code", "values": {"formation energy": -0.747}, "magnetic_order": "ferromagnetic, undecided", "vCPU_hours": 0.51, "longest_run": "Our DFT code, BLYP single point with band energies (5 atoms, 1,176 k-points, bands at 823 k-points, spin-polarised): 28 s on 16 vCPUs (AMD EPYC)", "notes_on_the_results": {"notes": ["Its formation energy is from bcc Eu (space group Im-3m, antiferromagnetic in BLYP), hcp Zn (space group P6_3/mmc) and black P (space group Cmce; measured enthalpies usually start from red P or else from white P, which lies higher)."]}}, {"method": "PBE", "program": "our DFT code", "values": {"formation energy": -0.748}, "magnetic_order": "ferromagnetic", "vCPU_hours": 0.44, "longest_run": "Our DFT code, PBE single point (5 atoms, 1,029 k-points, spin-polarised): 16 s on 4 vCPUs (Intel Xeon)", "notes_on_the_results": {"notes": ["Its formation energy is from bcc Eu (space group Im-3m, antiferromagnetic in PBE), hcp Zn (space group P6_3/mmc) and black P (space group Cmce; measured enthalpies usually start from red P or else from white P, which lies higher)."]}}, {"method": "PBEsol", "program": "our DFT code", "values": {"formation energy": -0.765}, "magnetic_order": "ferromagnetic", "vCPU_hours": 0.46, "longest_run": "Our DFT code, PBEsol single point (10 atoms, 588 k-points, spin-polarised): 21 s on 4 vCPUs (Intel Xeon)", "notes_on_the_results": {"notes": ["Its formation energy is from bcc Eu (space group Im-3m, antiferromagnetic in PBEsol), hcp Zn (space group P6_3/mmc) and black P (space group Cmce; measured enthalpies usually start from red P or else from white P, which lies higher)."]}}, {"method": "revPBE", "program": "our DFT code", "values": {"formation energy": -0.725}, "magnetic_order": "ferromagnetic", "vCPU_hours": 0.43, "longest_run": "Our DFT code, revPBE single point (10 atoms, 588 k-points, spin-polarised): 16 s on 4 vCPUs (AMD EPYC)", "notes_on_the_results": {"notes": ["Its formation energy is from bcc Eu (space group Im-3m, antiferromagnetic in revPBE), hcp Zn (space group P6_3/mmc) and black P (space group Cmce; measured enthalpies usually start from red P or else from white P, which lies higher)."]}}, {"method": "RPBE", "program": "our DFT code", "values": {"formation energy": -0.717}, "magnetic_order": "ferromagnetic, undecided", "vCPU_hours": 0.48, "longest_run": "Our DFT code, RPBE single point (20 atoms, 144 k-points, spin-polarised, light settings): 18 s on 16 vCPUs (AMD EPYC)", "notes_on_the_results": {"notes": ["Its formation energy is from hcp Eu (space group P6_3/mmc, ferromagnetic in RPBE; RPBE puts this form 24 meV per atom lower than bcc Eu), hcp Zn (space group P6_3/mmc) and black P (space group Cmce; measured enthalpies usually start from red P or else from white P, which lies higher)."]}}], "GGAs with dispersion forces": [{"method": "BEEF-vdW", "program": "VASP 6.6.1", "values": {"formation energy": -0.729}, "magnetic_order": "ferromagnetic, undecided", "notes_on_the_results": {"notes": ["Its formation energy is from distorted bcc Eu (space group Cmme, antiferromagnetic in BEEF-vdW), hcp Zn (space group P6_3/mmc) and black P (space group Cmce; measured enthalpies usually start from red P or else from white P, which lies higher)."]}}, {"method": "optB86b-vdW", "program": "VASP 6.6.1", "values": {"formation energy": -0.769}, "magnetic_order": "ferromagnetic", "notes_on_the_results": {"notes": ["Its formation energy is from bcc Eu (space group Im-3m, antiferromagnetic in optB86b-vdW), hcp Zn (space group P6_3/mmc) and black P (space group Cmce; measured enthalpies usually start from red P or else from white P, which lies higher)."]}}, {"method": "optB88-vdW", "program": "VASP 6.6.1", "values": {"formation energy": -0.781}, "magnetic_order": "ferromagnetic, undecided", "notes_on_the_results": {"notes": ["Its formation energy is from bcc Eu (space group Im-3m, antiferromagnetic in optB88-vdW), hcp Zn (space group P6_3/mmc) and black P (space group Cmce; measured enthalpies usually start from red P or else from white P, which lies higher)."]}}, {"method": "PBE+D3", "program": "our DFT code", "values": {"formation energy": -0.765}, "magnetic_order": "ferromagnetic", "vCPU_hours": 0.48, "longest_run": "Our DFT code, PBE+D3 single point (5 atoms, 1,125 k-points, spin-polarised): 15 s on 4 vCPUs (Intel Xeon)", "notes_on_the_results": {"notes": ["Its formation energy is from bcc Eu (space group Im-3m, antiferromagnetic in PBE+D3), hcp Zn (space group P6_3/mmc) and black P (space group Cmce; measured enthalpies usually start from red P or else from white P, which lies higher)."]}}, {"method": "rev-vdW-DF2", "program": "VASP 6.6.1", "values": {"formation energy": -0.763}, "magnetic_order": "ferromagnetic", "notes_on_the_results": {"notes": ["Its formation energy is from bcc Eu (space group Im-3m, antiferromagnetic in rev-vdW-DF2), hcp Zn (space group P6_3/mmc) and black P (space group Cmce; measured enthalpies usually start from red P or else from white P, which lies higher)."]}}, {"method": "revPBE+D3", "program": "our DFT code", "values": {"formation energy": -0.747}, "magnetic_order": "ferromagnetic", "vCPU_hours": 0.43, "longest_run": "Our DFT code, revPBE+D3 single point with band energies (5 atoms, 1,176 k-points, bands at 944 k-points, spin-polarised): 16 s on 16 vCPUs (AMD EPYC)", "notes_on_the_results": {"notes": ["Its formation energy is from bcc Eu (space group Im-3m, antiferromagnetic in revPBE+D3), hcp Zn (space group P6_3/mmc) and black P (space group Cmce; measured enthalpies usually start from red P or else from white P, which lies higher)."]}}, {"method": "rVV10", "program": "VASP 6.6.1", "values": {"formation energy": -0.733}, "magnetic_order": "ferromagnetic, undecided", "notes_on_the_results": {"notes": ["Its formation energy is from bcc Eu (space group Im-3m, antiferromagnetic in rVV10), hcp Zn (space group P6_3/mmc) and black P (space group Cmce; measured enthalpies usually start from red P or else from white P, which lies higher)."]}}, {"method": "vdW-DF-cx", "program": "VASP 6.6.1", "values": {"formation energy": -0.767}, "magnetic_order": "ferromagnetic", "notes_on_the_results": {"notes": ["Its formation energy is from bcc Eu (space group Im-3m, antiferromagnetic in vdW-DF-cx), hcp Zn (space group P6_3/mmc) and black P (space group Cmce; measured enthalpies usually start from red P or else from white P, which lies higher)."]}}, {"method": "vdW-DF2", "program": "VASP 6.6.1", "values": {"formation energy": -0.723}, "magnetic_order": "ferromagnetic, undecided", "notes_on_the_results": {"notes": ["Its formation energy is from bcc Eu (space group Im-3m, antiferromagnetic in vdW-DF2), hcp Zn (space group P6_3/mmc) and black P (space group Cmce; measured enthalpies usually start from red P or else from white P, which lies higher)."]}}, {"method": "vdW-DF3-opt2", "program": "VASP 6.6.1", "values": {"formation energy": -0.764}, "magnetic_order": "ferromagnetic", "notes_on_the_results": {"notes": ["Its formation energy is from bcc Eu (space group Im-3m, antiferromagnetic in vdW-DF3-opt2), hcp Zn (space group P6_3/mmc) and black P (space group Cmce; measured enthalpies usually start from red P or else from white P, which lies higher)."]}}], "meta-GGAs": [{"method": "LAK", "program": "VASP 6.6.1", "values": {"formation energy": -0.84}, "magnetic_order": "ferromagnetic, undecided", "notes_on_the_results": {"notes": ["Its formation energy is from hcp Eu (space group P6_3/mmc, ferromagnetic in LAK; LAK puts this form 55 meV per atom lower than bcc Eu), hcp Zn (space group P6_3/mmc) and black P (space group Cmce; measured enthalpies usually start from red P or else from white P, which lies higher)."]}}, {"method": "r²SCAN", "program": "our DFT code", "values": {"formation energy": -0.863, "cohesive energy": 3.24}, "magnetic_order": "ferromagnetic, undecided", "vCPU_hours": 0.62, "longest_run": "Our DFT code, r²SCAN single point (5 atoms, 1,176 k-points, spin-polarised): 20 s on 4 vCPUs (AMD EPYC)", "notes_on_the_results": {"notes": ["Its formation energy is from distorted bcc Eu (space group Cmme, antiferromagnetic in r²SCAN), hcp Zn (space group P6_3/mmc) and black P (space group Cmce; measured enthalpies usually start from red P or else from white P, which lies higher)."]}}, {"method": "r²SCAN+D3", "program": "our DFT code", "values": {"formation energy": -0.874}, "magnetic_order": "ferromagnetic", "vCPU_hours": 0.57, "longest_run": "Our DFT code, r²SCAN+D3 single point (20 atoms, 144 k-points, spin-polarised, light settings): 22 s on 16 vCPUs (AMD EPYC)", "notes_on_the_results": {"notes": ["Its formation energy is from distorted bcc Eu (space group Cmme, antiferromagnetic in r²SCAN+D3), hcp Zn (space group P6_3/mmc) and black P (space group Cmce; measured enthalpies usually start from red P or else from white P, which lies higher)."]}}, {"method": "r²SCAN+D4", "program": "our DFT code", "values": {"formation energy": -0.869}, "magnetic_order": "ferromagnetic", "vCPU_hours": 0.58, "longest_run": "Our DFT code, r²SCAN+D4 single point with band energies (5 atoms, 1,176 k-points, bands at 915 k-points, spin-polarised): 20 s on 16 vCPUs (Intel Xeon)", "notes_on_the_results": {"notes": ["Its formation energy is from distorted bcc Eu (space group Cmme, antiferromagnetic in r²SCAN+D4), hcp Zn (space group P6_3/mmc) and black P (space group Cmce; measured enthalpies usually start from red P or else from white P, which lies higher)."]}}, {"method": "r²SCAN+rVV10", "program": "our DFT code", "values": {"formation energy": -0.868, "cohesive energy": 3.44}, "magnetic_order": "ferromagnetic", "vCPU_hours": 0.6, "longest_run": "Our DFT code, r²SCAN+rVV10 single point (20 atoms, 144 k-points, spin-polarised, light settings): 14 s on 16 vCPUs (AMD EPYC)", "notes_on_the_results": {"notes": ["Its formation energy is from distorted bcc Eu (space group Cmme, antiferromagnetic in r²SCAN+rVV10), hcp Zn (space group P6_3/mmc) and black P (space group Cmce; measured enthalpies usually start from red P or else from white P, which lies higher)."]}}], "hybrid functionals": [{"method": "B3LYP", "program": "our DFT code", "values": {"formation energy": -0.841}, "magnetic_order": "ferromagnetic, undecided", "vCPU_hours": 2.4, "longest_run": "Our DFT code, B3LYP relaxation (10 atoms, 72 k-points, spin-polarised, 6 steps): 1.8 min on 16 vCPUs (AMD EPYC)", "notes_on_the_results": {"notes": ["Its formation energy is from distorted bcc Eu (space group Cmme, antiferromagnetic in the lowest state that our search found in B3LYP), hcp Zn (space group P6_3/mmc) and black P (space group Cmce; measured enthalpies usually start from red P or else from white P, which lies higher)."]}}, {"method": "HSE06", "program": "our DFT code", "values": {"formation energy": -0.82}, "magnetic_order": "ferromagnetic, undecided", "vCPU_hours": 2.4, "longest_run": "Our DFT code, HSE06 single point (10 atoms, 72 k-points, spin-polarised): 72 s on 16 vCPUs (AMD EPYC)", "notes_on_the_results": {"notes": ["Its formation energy is from distorted bcc Eu (space group Cmme, antiferromagnetic in the lowest state that our search found in HSE06), hcp Zn (space group P6_3/mmc) and black P (space group Cmce; measured enthalpies usually start from red P or else from white P, which lies higher)."]}}, {"method": "HSE06+D3", "program": "our DFT code", "values": {"formation energy": -0.864}, "magnetic_order": "ferromagnetic, undecided", "vCPU_hours": 2.3, "longest_run": "Our DFT code, HSE06+D3 single point (10 atoms, 72 k-points, spin-polarised): 86 s on 16 vCPUs (Intel Xeon)", "notes_on_the_results": {"notes": ["Its formation energy is from distorted bcc Eu (space group Cmme, antiferromagnetic in the lowest state that our search found in HSE06+D3), hcp Zn (space group P6_3/mmc) and black P (space group Cmce; measured enthalpies usually start from red P or else from white P, which lies higher)."]}}, {"method": "HSEsol", "program": "our DFT code", "values": {"formation energy": -0.831}, "magnetic_order": "ferromagnetic, undecided", "vCPU_hours": 4.1, "longest_run": "Our DFT code, HSEsol relaxation (10 atoms, 72 k-points, spin-polarised, 4 steps): 3.7 min on 16 vCPUs (AMD EPYC)", "notes_on_the_results": {"notes": ["Its formation energy is from distorted bcc Eu (space group Cmme, antiferromagnetic in the lowest state that our search found in HSEsol), hcp Zn (space group P6_3/mmc) and black P (space group Cmce; measured enthalpies usually start from red P or else from white P, which lies higher)."]}}, {"method": "PBE0", "program": "our DFT code", "values": {"formation energy": -0.832}, "magnetic_order": "ferromagnetic, undecided", "vCPU_hours": 2.2, "longest_run": "Our DFT code, PBE0 single point (10 atoms, 72 k-points, spin-polarised): 79 s on 16 vCPUs (Intel Xeon)", "notes_on_the_results": {"notes": ["Its formation energy is from distorted bcc Eu (space group Cmme, antiferromagnetic in the lowest state that our search found in PBE0), hcp Zn (space group P6_3/mmc) and black P (space group Cmce; measured enthalpies usually start from red P or else from white P, which lies higher)."]}}, {"method": "r²SCAN0", "program": "our DFT code", "values": {"formation energy": -0.903}, "magnetic_order": "ferromagnetic, undecided", "vCPU_hours": 3.2, "longest_run": "Our DFT code, r²SCAN0 relaxation (10 atoms, 72 k-points, spin-polarised, 5 steps): 3.7 min on 16 vCPUs (AMD EPYC)", "notes_on_the_results": {"notes": ["Its formation energy is from distorted bcc Eu (space group Cmme, antiferromagnetic in the lowest state that our search found in r²SCAN0), hcp Zn (space group P6_3/mmc) and black P (space group Cmce; measured enthalpies usually start from red P or else from white P, which lies higher)."]}}, {"method": "r²SCANh", "program": "our DFT code", "values": {"formation energy": -0.877}, "magnetic_order": "ferromagnetic, undecided", "vCPU_hours": 2.6, "longest_run": "Our DFT code, r²SCANh relaxation (10 atoms, 72 k-points, spin-polarised, 5 steps): 81 s on 16 vCPUs (Intel Xeon)", "notes_on_the_results": {"notes": ["Its formation energy is from distorted bcc Eu (space group Cmme, antiferromagnetic in the lowest state that our search found in r²SCANh), hcp Zn (space group P6_3/mmc) and black P (space group Cmce; measured enthalpies usually start from red P or else from white P, which lies higher)."]}}]}, "without_a_value": [{"methods": ["SCAN in VASP"], "why": "Our set-up doesn't run it."}, {"methods": ["r²SCAN in VASP"], "why": "It gave no result. The electrons did not reach self-consistency."}, {"methods": ["revTPSS in VASP"], "why": "Our set-up doesn't run it."}, {"methods": ["MS2 in VASP"], "why": "Our set-up doesn't run it."}, {"methods": ["OFR2 in VASP"], "why": "Our set-up doesn't run it."}]}